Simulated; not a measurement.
{"formula": "Cr(SO4)2", "space_group": "P1", "property": "band gap", "method": {"name": "HSE06, without phonons or spin–orbit coupling", "program": "dft", "known_error": "In our tests on 44 magnetic insulators of 3d metals, HSE06 missed the measured gap, mostly an edge of absorption, by 0.7 eV on average, and was usually too wide."}, "notes": ["The least direct gap is taken within one spin.", "HSE06 can hold up moments and open a false gap in a compound that is really a metal, as many with one d electron or a mixed valence are.", "Coordinates of k are in the reciprocal axes of the conventional cell.", "The remaining notes are on the crystal's structure and ground state.", "r²SCAN+U can choose the wrong magnetic order, or give one to a crystal that really has none.", "With a U, an order of the d orbitals can distort a crystal far more than it really does."], "caution": "The crystal's structure or ground state is in some doubt; see the notes after the results.", "values": {"band_gap_eV": 0.55, "gap_type": "indirect", "valence_top_at": "zone-boundary point k = (0, 0.5, 0)", "conduction_bottom_at": "Γ", "least_direct_gap_eV": 0.59, "least_direct_gap_at": "zone-boundary point k = (0, 0, 0.5)", "sizes_of_the_largest_moments_within_atomic_spheres_μB": {"Cr": 2.43, "O": 0.17}}, "structure": {"cell": {"a": 8.047, "b": 8.139, "c": 8.737, "alpha": 91.03, "beta": 116.88, "gamma": 119.6}, "sites": [["Cr", "1a", 0, 0, 0], ["Cr", "1a", 0.01, 0.5042, 0.5197], ["Cr", "1a", 0.4212, 0.6998, 0.1294], ["S", "1a", 0.1999, 0.316, 0.8196], ["S", "1a", 0.2258, 0.4033, 0.3225], ["S", "1a", 0.4956, 0.8779, 0.8278], ["S", "1a", 0.4989, 0.0959, 0.3106], ["S", "1a", 0.9229, 0.811, 0.3213], ["S", "1a", 0.9315, 0.6092, 0.8175], ["O", "1a", 0.027, 0.3391, 0.6757], ["O", "1a", 0.0638, 0.986, 0.4722], ["O", "1a", 0.0709, 0.2343, 0.1529], ["O", "1a", 0.077, 0.1112, 0.8253], ["O", "1a", 0.0776, 0.3789, 0.3912], ["O", "1a", 0.1637, 0.7019, 0.9792], ["O", "1a", 0.2755, 0.4397, 1], ["O", "1a", 0.2887, 0.5919, 0.2707], ["O", "1a", 0.3114, 0.0738, 0.1416], ["O", "1a", 0.3254, 0.7108, 0.6526], ["O", "1a", 0.3876, 0.374, 0.8034], ["O", "1a", 0.4196, 0.4097, 0.451], ["O", "1a", 0.4338, 0.0096, 0.8463], ["O", "1a", 0.4518, 0.0471, 0.4481], ["O", "1a", 0.5222, 0.7764, 0.973], ["O", "1a", 0.5636, 0.9669, 0.2595], ["O", "1a", 0.6818, 0.7102, 0.2812], ["O", "1a", 0.6936, 0.3038, 0.3624], ["O", "1a", 0.7128, 0.9704, 0.8389], ["O", "1a", 0.7799, 0.408, 0.7947], ["O", "1a", 0.8634, 0.7428, 0.8358], ["O", "1a", 0.9203, 0.8439, 0.1555], ["O", "1a", 0.9639, 0.6362, 0.6574], ["O", "1a", 0.9696, 0.6557, 0.3502]], "relaxed_in": "r²SCAN+U (U = 1 eV on Cr)", "starting_structure": "a calculated one from the Materials Project"}, "ground_state": {"method": "r²SCAN+U", "program": "dft", "energy_above_hull_meV_per_atom": 79, "band_gap_eV": 0.14, "magnetic_order": "ferromagnetic"}, "notes_on_the_results": {"notes": ["Both edges belong to the majority spin.", "The remaining notes are on the crystal's structure and ground state.", "The crystal's relaxation began in space group R3 with 33 atoms in the primitive cell, and didn't keep that symmetry."]}, "run_times": {"this_property": ["HSE06 single point with band energies, 3 runs (33 atoms, 3×3×3 k-mesh, spin-polarised): from 3.4 min (bands at 7 k-points) to 3.6 min (bands at 9 k-points) on 16 vCPUs (AMD EPYC), summing to 11 min.", "PBEsol+U single point, 8 runs (33 atoms, 8 k-points, spin-polarised): 20 to 29 s each on 4 vCPUs (AMD EPYC), summing to 3.3 min.", "PBEsol+U search for the lowest filling of the orbitals (33 atoms, 8 k-points, spin-polarised, light settings): 4.7 min on 4 vCPUs (AMD EPYC).", "Together these used 3.3 vCPU-hours."]}}